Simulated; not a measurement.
{"material": "amorphous Co₇₉P₂₁", "nominal_atomic_percent": {"Co": 79.0, "P": 21.0}, "how_its_cells_were_made": "The learned potential PET-OMat-S 1.0 cooled 4 melts of about 100 atoms (starting temperature 1500 to 1700 K) at 17 to 18 K/ps, with its pressure corrected to DFT's, to 45% of their starting temperature, and then to 300 K in a few ps. VASP, in r²SCAN at one k-point, with collinear spin from a ferromagnetic start, then relaxed each glass's atoms and volume at 0 K. So fast a quench leaves more disorder than a real glass has, and the composition may really crystallise or unmix.", "cell": "Number 1 of 4. One cell's values scatter about the glass's.", "atoms_in_the_cell": {"Co": 79, "P": 21}, "structure": {"method": "A learned potential's quench, relaxed in r²SCAN by VASP.", "cubic_cell_side_angstrom": 10.299, "positions_angstrom": {"Co": [[6.9, 0.5, 4.89], [6.59, 1.58, 9.47], [7.29, 2.48, 3.43], [1.74, 7.03, 4.3], [1.0, 5.01, 10.13], [9.49, 3.1, 3.01], [7.73, 3.33, 0.89], [0.74, 0.84, 2.16], [6.3, 0.83, 7.2], [8.74, 2.51, 5.32], [2.48, 1.82, 8.07], [4.39, 9.51, 2.45], [7.95, 7.12, 3.11], [3.04, 2.15, 1.47], [10.08, 6.45, 5.63], [2.48, 4.89, 4.35], [1.3, 9.02, 0.05], [3.79, 8.45, 0.22], [8.9, 4.49, 6.68], [4.16, 4.67, 6.59], [2.27, 0.44, 6.09], [2.8, 9.28, 8.34], [3.93, 4.19, 2.56], [1.32, 8.42, 6.3], [7.11, 9.8, 2.78], [6.52, 4.67, 6.82], [4.96, 2.79, 8.05], [9.0, 4.34, 9.27], [8.61, 0.51, 6.79], [7.61, 9.69, 0.25], [1.48, 1.14, 10.02], [2.92, 4.15, 8.57], [8.04, 4.76, 4.44], [8.53, 1.22, 1.68], [4.07, 0.84, 9.95], [2.24, 3.29, 6.27], [0.11, 2.18, 7.04], [0.31, 4.09, 5.16], [2.1, 5.93, 6.47], [0.53, 10.13, 8.15], [9.13, 0.68, 3.85], [7.8, 2.68, 7.58], [6.06, 7.84, 1.67], [6.94, 8.85, 6.48], [0.62, 4.78, 7.68], [0.82, 1.84, 4.55], [1.49, 3.4, 2.71], [3.27, 6.66, 8.67], [0.95, 7.36, 8.41], [5.54, 9.31, 8.8], [9.31, 8.44, 7.19], [5.85, 5.87, 2.95], [5.87, 8.29, 4.29], [9.05, 1.59, 9.27], [5.44, 7.01, 7.11], [1.94, 8.4, 2.25], [2.76, 0.75, 3.58], [10.23, 5.4, 3.3], [4.27, 5.94, 0.75], [3.9, 7.16, 2.75], [6.13, 1.42, 1.44], [4.38, 1.81, 5.76], [4.65, 9.4, 6.37], [10.27, 2.75, 0.74], [2.05, 5.8, 2.07], [10.25, 6.91, 1.26], [6.8, 5.68, 0.41], [4.11, 6.46, 4.93], [7.39, 7.48, 8.8], [4.94, 3.34, 0.28], [7.88, 6.69, 6.39], [3.15, 8.79, 4.55], [4.95, 1.92, 3.31], [8.55, 8.83, 4.72], [9.37, 9.13, 2.06], [5.15, 5.09, 8.76], [5.37, 4.04, 4.58], [0.83, 9.52, 4.05], [9.45, 8.4, 9.63]], "P": [[9.51, 4.77, 1.23], [8.11, 7.48, 0.79], [6.5, 2.62, 5.77], [2.69, 0.01, 1.29], [5.32, 7.13, 9.47], [10.12, 7.58, 3.46], [3.11, 2.8, 4.21], [4.79, 0.01, 4.4], [2.02, 6.98, 0.21], [3.37, 7.71, 6.68], [6.26, 6.11, 5.08], [9.26, 6.32, 8.2], [6.07, 3.85, 2.23], [0.76, 3.04, 8.99], [0.11, 0.02, 5.92], [4.25, 0.66, 7.78], [7.73, 9.75, 8.41], [5.54, 9.82, 0.65], [6.84, 3.83, 9.2], [9.88, 0.09, 0.29], [2.85, 4.19, 0.64]]}}, "density": {"method": "The volume that VASP's r²SCAN gave after the learned potential's quench.", "known_error": "Against 31 measured amorphous metals it was 3% high on average, and its root-mean-square error in a change was 9%.", "g_per_cm3": 8.07}}